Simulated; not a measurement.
{"formula": "Li4CaB10O16(OH)4", "space_group": "Pnc2", "property": "electric field gradients and quadrupole couplings", "method": {"name": "r²SCAN", "program": "dft", "known_error": "In our tests on 74 crystals, 83 quadrupole couplings of various elements lay typically 10% from the measured ones, and within 25% four times in five, though small ones can be far off."}, "notes": ["The gradients are for atoms at rest. Vzz is the tensor's principal value of largest size. A coupling is the size of eQVzz/h, for the isotope's tabulated quadrupole moment Q (Stone, IAEA, INDC(NDS)-0833, 2021). A site's number counts its element's sites in the structure's order.", "Our tests had no ²H. Where water or a CH₃, NH₃ or NH₄ group turns, a measured coupling is an average, and can be far smaller.", "The remaining notes are on the crystal's structure and ground state.", "The gap in r²SCAN is typically 20 to 30% too narrow, by our tests."], "caution": "Some of these results are doubtful; see the notes after them.", "structure": {"cell": {"a": 8.284, "b": 8.793, "c": 9.335}, "sites": [["Li", "4c", 0.1767, 0.057, 0], ["Li", "4c", 0.3246, 0.5464, 0.1907], ["Ca", "2a", 0, 0, 0.372], ["H", "4c", 0.3194, 0.1211, 0.3649], ["H", "4c", 0.3147, 0.6475, 0.7686], ["B", "2a", 0, 0, 0.7206], ["B", "2b", 0.5, 0, 0.9676], ["B", "4c", 0.0714, 0.7484, 0.608], ["B", "4c", 0.1821, 0.225, 0.752], ["B", "4c", 0.3165, 0.7231, 0.4516], ["B", "4c", 0.4304, 0.2399, 0.0945], ["O", "4c", 0.0665, 0.1811, 0.1611], ["O", "4c", 0.0976, 0.5976, 0.1191], ["O", "4c", 0.1016, 0.0932, 0.8077], ["O", "4c", 0.1779, 0.6606, 0.5354], ["O", "4c", 0.2193, 0.1753, 0.3747], ["O", "4c", 0.2441, 0.6685, 0.8481], ["O", "4c", 0.3257, 0.1752, 0.6744], ["O", "4c", 0.3944, 0.0925, 0.0641], ["O", "4c", 0.399, 0.5996, 0.3815], ["O", "4c", 0.4277, 0.6935, 0.051]], "relaxed_in": "r²SCAN", "starting_structure": "a calculated one from the Materials Project"}, "values": {"sites": {"Li1": {"Vzz_1e21_V_per_m2": -0.152, "asymmetry": 0.75, "isotope": "7Li", "quadrupole_coupling_size_MHz": 0.147, "highest_NQR_line_MHz": 0.08}, "Li2": {"Vzz_1e21_V_per_m2": 0.172, "asymmetry": 0.46, "isotope": "7Li", "quadrupole_coupling_size_MHz": 0.167, "highest_NQR_line_MHz": 0.086}, "Ca": {"Vzz_1e21_V_per_m2": -3.58, "asymmetry": 0.24, "isotope": "43Ca", "quadrupole_coupling_size_MHz": 3.53, "highest_NQR_line_MHz": 0.752}, "H1": {"Vzz_1e21_V_per_m2": 4.47, "asymmetry": 0.07, "isotope": "2H", "quadrupole_coupling_size_MHz": 0.309, "highest_NQR_line_MHz": 0.237}, "H2": {"Vzz_1e21_V_per_m2": 4.39, "asymmetry": 0.08, "isotope": "2H", "quadrupole_coupling_size_MHz": 0.303, "highest_NQR_line_MHz": 0.233}, "B1": {"Vzz_1e21_V_per_m2": -0.79, "asymmetry": 0.57, "Vzz_axis": "at 35° to its shortest bond (to O)", "isotope": "11B", "quadrupole_coupling_size_MHz": 0.775, "highest_NQR_line_MHz": 0.408}, "B2": {"Vzz_1e21_V_per_m2": -0.54, "asymmetry": 0.29, "Vzz_axis": "at 35° to its shortest bond (to O)", "isotope": "11B", "quadrupole_coupling_size_MHz": 0.528, "highest_NQR_line_MHz": 0.268}, "B3": {"Vzz_1e21_V_per_m2": 2.59, "asymmetry": 0.19, "Vzz_axis": "at 89° to its shortest bond (to O)", "isotope": "11B", "quadrupole_coupling_size_MHz": 2.54, "highest_NQR_line_MHz": 1.28}, "B4": {"Vzz_1e21_V_per_m2": -0.55, "asymmetry": 0.82, "Vzz_axis": "at 19° to its shortest bond (to O)", "isotope": "11B", "quadrupole_coupling_size_MHz": 0.544, "highest_NQR_line_MHz": 0.301}, "B5": {"Vzz_1e21_V_per_m2": -0.46, "asymmetry": 0.37, "Vzz_axis": "at 13° to its shortest bond (to O)", "isotope": "11B", "quadrupole_coupling_size_MHz": 0.447, "highest_NQR_line_MHz": 0.229}, "B6": {"Vzz_1e21_V_per_m2": 2.53, "asymmetry": 0.05, "Vzz_axis": "at 89° to its shortest bond (to O)", "isotope": "11B", "quadrupole_coupling_size_MHz": 2.48, "highest_NQR_line_MHz": 1.24}, "O1": {"Vzz_1e21_V_per_m2": 7.15, "asymmetry": 0.17, "isotope": "17O", "quadrupole_coupling_size_MHz": 4.43, "highest_NQR_line_MHz": 1.32}, "O2": {"Vzz_1e21_V_per_m2": 7.55, "asymmetry": 0.32, "isotope": "17O", "quadrupole_coupling_size_MHz": 4.67, "highest_NQR_line_MHz": 1.38}, "O3": {"Vzz_1e21_V_per_m2": 9.18, "asymmetry": 0.75, "isotope": "17O", "quadrupole_coupling_size_MHz": 5.69, "highest_NQR_line_MHz": 1.57}, "O4": {"Vzz_1e21_V_per_m2": 8.35, "asymmetry": 0.23, "isotope": "17O", "quadrupole_coupling_size_MHz": 5.17, "highest_NQR_line_MHz": 1.53}, "O5": {"Vzz_1e21_V_per_m2": 13.7, "asymmetry": 0.69, "isotope": "17O", "quadrupole_coupling_size_MHz": 8.47, "highest_NQR_line_MHz": 2.36}, "O6": {"Vzz_1e21_V_per_m2": 13.4, "asymmetry": 0.88, "isotope": "17O", "quadrupole_coupling_size_MHz": 8.26, "highest_NQR_line_MHz": 2.23}, "O7": {"Vzz_1e21_V_per_m2": 9.15, "asymmetry": 0.29, "isotope": "17O", "quadrupole_coupling_size_MHz": 5.66, "highest_NQR_line_MHz": 1.67}, "O8": {"Vzz_1e21_V_per_m2": 7.75, "asymmetry": 0.07, "isotope": "17O", "quadrupole_coupling_size_MHz": 4.8, "highest_NQR_line_MHz": 1.44}, "O9": {"Vzz_1e21_V_per_m2": 9.48, "asymmetry": 0.83, "isotope": "17O", "quadrupole_coupling_size_MHz": 5.87, "highest_NQR_line_MHz": 1.59}, "O10": {"Vzz_1e21_V_per_m2": 7.81, "asymmetry": 0.19, "isotope": "17O", "quadrupole_coupling_size_MHz": 4.84, "highest_NQR_line_MHz": 1.44}}}, "ground_state": {"method": "r²SCAN", "program": "dft", "energy_above_hull_meV_per_atom": 2, "magnetic_order": "none"}, "notes_on_the_results": {"notes": ["By Löwdin's projections, B1's p orbital along the axis of Vzz holds 0.60 electrons, and the two across it 0.58 each on average; B3's p orbital along the axis of Vzz holds 0.53 electrons, and the two across it 0.62 each on average; B6's p orbital along the axis of Vzz holds 0.54 electrons, and the two across it 0.62 each on average. These counts move charge from anions to cations, so they compare only between sites with like neighbours, and to about 0.03 electron. In our tests an imbalance of under 0.2 electron followed the gradient poorly.", "Where the asymmetry is near 1, Vzz's sign and axis say little."]}, "run_times": {"this_property": ["r²SCAN single point with electric field gradients (78 atoms, 54 k-points): 39 s on 16 vCPUs (AMD EPYC).", "r²SCAN single point (78 atoms, 54 k-points): 65 s on 16 vCPUs (AMD EPYC).", "Together these used 28 vCPU-minutes."]}}